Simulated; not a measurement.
{"material": "Hf(0001) on BeO(10−10) (wurtzite structure)", "family": "metal films on oxides and halides", "design": {"metal": "Hf(0001)", "substrate": "BeO(10-10)"}, "interface": "Hf(0001) on BeO(10−10) (wurtzite structure)", "metal_structure": "hcp", "model": "A clean film on a clean face, at 0 K. It is strained to a common cell with at least six of its atoms to a layer, and never to a smaller one or a multiple of that, even where the two lattices match, so it usually meets the face at many different sites. The work of adhesion is the work to part them, or twice the metal's surface energy if that is less. The contact angle follows from it by the Young–Dupré equation.", "method": "r²SCAN+rVV10 with PAW at 450 eV, in the DFT code. The learned potential PET-MAD searched for the face's reconstruction and the film's placing, and DFT relaxed the lowest that it found, with the ceramic's lower half held and the film's outer layers rigid. There is no dipole correction. Each material's crystal and surface energy, and an insulator's band edges, were calculated once beforehand, and aren't among this design's timed runs.", "check_against_measurements": {"summary": "The work of adhesion was compared with published wetting, mostly read at second hand (Harding 1970, Ogino 1973, Li 1992, Gladkikh 2015, and others). Nearly all is of liquid drops, whose works were divided by 0.78, the median ratio of the liquids' measured tensions to the calculated surface energies. On 46 pairs, changes were 0.73 J/m² off, against 0.84 for predicting none, but changes of substrate alone were no better than predicting none, and Fe, Co and Ni on silica came out about 1 J/m² too low. So the least change is supported only for a change of metal. A single contact angle, fitted to all pairs, does better, at 0.60. Pairs that reacted in the laboratory were left out, though some are allowed here, such as Ti on MgO. The angle was not scored, and the height and the barrier are unchecked. Three pairs that were found later, on Y₂O₃ and BaTiO₃, were missed by 0.4 to 0.6 J/m², and leave those figures nearly as they are. Only 16 of the listed crystals were compared, so the rest are unchecked, as are films of Sb, Bi and compounds.", "properties": {"work of adhesion": {"bar": "missed, with an error in a change of 0.73 J/m² where at most 0.45 was allowed, and 73% of signs right where 80% were needed", "least_change_taken_as_resolved": "0.8 J/m²"}}, "failed": {"a work of adhesion's change between two substrates": "an error in a change of 0.68 J/m², against a bar of 0.45 and 0.60 for predicting no change"}}, "work_of_adhesion_J_per_m2": 1.21, "work_to_part_J_per_m2": 1.21, "work_to_part_before_sides_relax_J_per_m2": 2.23, "work_to_part_by_PET_MAD_J_per_m2": 1.02, "given_back_as_sides_relax_J_per_m2": {"film": 0.2, "ceramic": 0.81}, "contact_angle_degrees": 116, "metal_surface_energy_J_per_m2": 2.17, "ceramic_surface_energy_mean_of_both_faces_J_per_m2": 1.71, "first_layer_above_highest_ceramic_atom_angstrom": 2.23, "first_layer_to_nearest_ceramic_atom": {"Hf–Be": {"least_angstrom": 2.71, "mean_angstrom": 2.83, "film_atoms": 8, "film_atoms_near_the_least": 8, "near_means_within_angstrom": 0.35}, "Hf–O": {"least_angstrom": 2.29, "mean_angstrom": 2.81, "film_atoms": 8, "film_atoms_near_the_least": 3, "near_means_within_angstrom": 0.35}}, "in_the_top_angstrom_of_a_cell_of_the_bare_face": "2 O and 2 Be", "area_angstrom2": 70.3, "film_principal_strains": [0.027, -0.0262], "angle_as_laid_between_film_shortest_in_plane_bond_and_face_shortest_repeat_degrees": 31.3, "k_mesh": [5, 2, 1], "electron_barrier_with_HSE06_edges_eV": 4.62, "ceramic_HSE06_gap_on_its_mesh_eV": 9.63, "barrier_range_over_the_middle_atoms_eV": 0.65, "barrier_definition": "The bulk's HSE06 conduction edge, lined up on the electrostatic potential at the slab's middle atoms, less the slab's r²SCAN+rVV10 Fermi level. The range is the span of those atoms' line-ups. That span is between single sites of a thin, relaxed slab, and isn't the mean's error. In 173 test designs the innermost atoms alone moved the mean by at most about 0.25 eV.", "bulk_HSE06_and_r2SCAN_edges_seconds_on_16_CPUs": 11, "structure_relaxed_by_PET_MAD": {"cell_angstrom": [[5.373, 0.0, 0.0], [0.0, 13.087, 0.0], [0.0, 0.0, 28.671]], "elements": ["Be", "Be", "Be", "Be", "Be", "Be", "O", "O", "O", "O", "O", "O", "Be", "Be", "Be", "Be", "Be", "Be", "O", "O", "O", "O", "O", "O", "Be", "Be", "Be", "Be", "Be", "Be", "O", "O", "O", "O", "O", "O", "Be", "Be", "Be", "Be", "Be", "Be", "O", "O", "O", "O", "O", "O", "Be", "Be", "Be", "Be", "Be", "Be", "O", "O", "O", "O", "O", "O", "Be", "Be", "Be", "Be", "Be", "Be", "O", "O", "O", "O", "O", "O", "Be", "Be", "Be", "Be", "Be", "Be", "O", "O", "O", "O", "O", "O", "Be", "Be", "Be", "Be", "Be", "Be", "O", "O", "O", "O", "O", "O", "Hf", "Hf", "Hf", "Hf", "Hf", "Hf", "Hf", "Hf", "Hf", "Hf", "Hf", "Hf", "Hf", "Hf", "Hf", "Hf", "Hf", "Hf", "Hf", "Hf", "Hf", "Hf", "Hf", "Hf", "Hf", "Hf", "Hf", "Hf", "Hf", "Hf", "Hf", "Hf"], "positions_angstrom": [[2.686, 12.245, 5.75], [2.686, 3.52, 5.75], [2.686, 7.883, 5.75], [5.373, 12.245, 5.75], [5.373, 3.52, 5.75], [5.373, 7.883, 5.75], [2.686, 2.053, 5.5], [2.686, 6.415, 5.5], [2.686, 10.778, 5.5], [5.372, 2.053, 5.5], [5.372, 6.415, 5.5], [5.372, 10.778, 5.5], [1.343, 1.495, 6.079], [1.343, 5.857, 6.079], [1.343, 10.22, 6.079], [4.029, 1.495, 6.079], [4.029, 5.857, 6.079], [4.029, 10.22, 6.079], [1.342, 4.211, 6.15], [1.342, 8.573, 6.15], [1.342, 12.936, 6.15], [4.029, 4.211, 6.15], [4.029, 8.573, 6.15], [4.029, 12.936, 6.15], [1.343, 0.046, 7.84], [1.343, 4.408, 7.84], [1.343, 8.771, 7.84], [4.03, 0.046, 7.84], [4.03, 4.408, 7.84], [4.03, 8.771, 7.84], [1.343, 1.653, 7.819], [1.343, 6.016, 7.819], [1.343, 10.378, 7.819], [4.03, 1.653, 7.819], [4.03, 6.016, 7.819], [4.03, 10.378, 7.819], [2.687, 2.186, 8.544], [2.687, 6.549, 8.544], [2.687, 10.911, 8.544], [5.373, 2.186, 8.544], [5.373, 6.549, 8.544], [5.373, 10.911, 8.544], [2.687, 3.834, 8.544], [2.687, 8.196, 8.544], [2.687, 12.559, 8.544], [5.373, 3.834, 8.544], [5.373, 8.196, 8.544], [5.373, 12.559, 8.544], [2.69, 0.01, 10.124], [2.682, 4.372, 10.11], [2.693, 8.737, 10.11], [5.374, 0.01, 10.12], [5.384, 4.376, 10.104], [5.374, 8.734, 10.119], [2.679, 1.643, 10.14], [2.692, 6.001, 10.137], [2.68, 10.373, 10.151], [5.372, 1.642, 10.136], [5.367, 6.006, 10.143], [5.374, 10.369, 10.149], [1.335, 2.194, 10.844], [1.346, 6.534, 10.821], [1.334, 10.938, 10.849], [4.024, 2.194, 10.81], [4.023, 6.562, 10.848], [4.028, 10.91, 10.848], [1.343, 3.824, 10.883], [1.358, 8.18, 10.842], [1.345, 12.575, 10.89], [4.041, 3.838, 10.83], [4.03, 8.193, 10.886], [4.038, 12.547, 10.884], [1.356, 12.446, 12.541], [1.33, 3.663, 12.543], [1.383, 8.011, 12.441], [4.043, 12.378, 12.526], [4.069, 3.701, 12.423], [4.029, 8.042, 12.544], [1.3, 2.022, 12.552], [1.348, 6.361, 12.482], [1.32, 10.797, 12.532], [4.022, 2.048, 12.46], [4.002, 6.406, 12.561], [4.008, 10.734, 12.542], [2.672, 1.513, 13.201], [2.664, 5.763, 13.199], [2.629, 10.169, 13.138], [-0.068, 1.436, 13.149], [-0.019, 5.851, 13.178], [-0.01, 10.157, 13.217], [2.73, 4.167, 13.189], [2.669, 8.599, 13.271], [2.737, 12.997, 13.247], [5.368, 4.261, 13.269], [5.439, 8.565, 13.164], [5.365, 12.944, 13.306], [1.027, 1.878, 15.817], [3.619, 0.251, 15.357], [0.938, 5.162, 15.696], [3.631, 3.492, 15.189], [0.906, 8.414, 15.223], [3.647, 6.734, 15.805], [0.929, 11.554, 15.601], [3.647, 10.023, 15.808], [1.83, 3.575, 18.081], [4.373, 1.869, 17.987], [1.735, 6.812, 18.078], [4.472, 5.031, 18.071], [1.722, 9.993, 18.064], [4.508, 8.382, 18.104], [1.814, 0.115, 18.04], [4.484, 11.768, 18.06], [0.96, 1.865, 20.657], [3.646, 0.229, 20.657], [0.96, 5.137, 20.657], [3.646, 3.501, 20.657], [0.96, 8.409, 20.657], [3.646, 6.773, 20.657], [0.96, 11.68, 20.657], [3.646, 10.045, 20.657], [1.855, 3.501, 23.171], [4.542, 1.865, 23.171], [1.855, 6.773, 23.171], [4.542, 5.137, 23.171], [1.855, 10.045, 23.171], [4.542, 8.409, 23.171], [1.855, 0.229, 23.171], [4.542, 11.68, 23.171]]}, "structure_relaxed_by_DFT": {"cell_angstrom": [[5.373, 0.0, 0.0], [0.0, 13.087, 0.0], [0.0, 0.0, 28.671]], "elements": ["Be", "Be", "Be", "Be", "Be", "Be", "O", "O", "O", "O", "O", "O", "Be", "Be", "Be", "Be", "Be", "Be", "O", "O", "O", "O", "O", "O", "Be", "Be", "Be", "Be", "Be", "Be", "O", "O", "O", "O", "O", "O", "Be", "Be", "Be", "Be", "Be", "Be", "O", "O", "O", "O", "O", "O", "Be", "Be", "Be", "Be", "Be", "Be", "O", "O", "O", "O", "O", "O", "Be", "Be", "Be", "Be", "Be", "Be", "O", "O", "O", "O", "O", "O", "Be", "Be", "Be", "Be", "Be", "Be", "O", "O", "O", "O", "O", "O", "Be", "Be", "Be", "Be", "Be", "Be", "O", "O", "O", "O", "O", "O", "Hf", "Hf", "Hf", "Hf", "Hf", "Hf", "Hf", "Hf", "Hf", "Hf", "Hf", "Hf", "Hf", "Hf", "Hf", "Hf", "Hf", "Hf", "Hf", "Hf", "Hf", "Hf", "Hf", "Hf", "Hf", "Hf", "Hf", "Hf", "Hf", "Hf", "Hf", "Hf"], "positions_angstrom": [[2.686, 12.245, 5.75], [2.686, 3.52, 5.75], [2.686, 7.883, 5.75], [5.373, 12.245, 5.75], [5.373, 3.52, 5.75], [5.373, 7.883, 5.75], [2.686, 2.053, 5.5], [2.686, 6.415, 5.5], [2.686, 10.778, 5.5], [5.372, 2.053, 5.5], [5.372, 6.415, 5.5], [5.372, 10.778, 5.5], [1.343, 1.495, 6.079], [1.343, 5.857, 6.079], [1.343, 10.22, 6.079], [4.029, 1.495, 6.079], [4.029, 5.857, 6.079], [4.029, 10.22, 6.079], [1.342, 4.211, 6.15], [1.342, 8.573, 6.15], [1.342, 12.936, 6.15], [4.029, 4.211, 6.15], [4.029, 8.573, 6.15], [4.029, 12.936, 6.15], [1.343, 0.046, 7.84], [1.343, 4.408, 7.84], [1.343, 8.771, 7.84], [4.03, 0.046, 7.84], [4.03, 4.408, 7.84], [4.03, 8.771, 7.84], [1.343, 1.653, 7.819], [1.343, 6.016, 7.819], [1.343, 10.378, 7.819], [4.03, 1.653, 7.819], [4.03, 6.016, 7.819], [4.03, 10.378, 7.819], [2.687, 2.186, 8.544], [2.687, 6.549, 8.544], [2.687, 10.911, 8.544], [5.373, 2.186, 8.544], [5.373, 6.549, 8.544], [5.373, 10.911, 8.544], [2.687, 3.834, 8.544], [2.687, 8.196, 8.544], [2.687, 12.559, 8.544], [5.373, 3.834, 8.544], [5.373, 8.196, 8.544], [5.373, 12.559, 8.544], [2.684, 0.008, 10.137], [2.675, 4.38, 10.117], [2.687, 8.736, 10.13], [5.368, 0.007, 10.134], [5.379, 4.382, 10.112], [5.368, 8.734, 10.133], [2.673, 1.646, 10.125], [2.687, 6.007, 10.128], [2.675, 10.376, 10.14], [5.369, 1.645, 10.122], [5.363, 6.01, 10.129], [5.371, 10.374, 10.14], [1.331, 2.191, 10.848], [1.338, 6.522, 10.844], [1.333, 10.927, 10.87], [4.02, 2.187, 10.805], [4.022, 6.556, 10.87], [4.022, 10.893, 10.866], [1.336, 3.829, 10.867], [1.344, 8.18, 10.835], [1.338, 12.582, 10.882], [4.031, 3.841, 10.804], [4.025, 8.201, 10.876], [4.028, 12.55, 10.872], [1.334, 12.452, 12.549], [1.324, 3.682, 12.544], [1.353, 8.009, 12.444], [4.021, 12.374, 12.523], [4.04, 3.715, 12.397], [4.017, 8.053, 12.555], [1.305, 2.03, 12.537], [1.336, 6.354, 12.48], [1.317, 10.807, 12.525], [4.011, 2.051, 12.429], [4.007, 6.407, 12.538], [4.007, 10.735, 12.524], [2.681, 1.505, 13.165], [2.674, 5.79, 13.247], [2.63, 10.195, 13.227], [-0.066, 1.468, 13.144], [-0.028, 5.84, 13.237], [-0.008, 10.18, 13.24], [2.719, 4.181, 13.173], [2.638, 8.592, 13.228], [2.713, 13.001, 13.238], [5.335, 4.222, 13.228], [5.418, 8.579, 13.184], [5.33, 12.975, 13.276], [1.229, 1.904, 15.703], [3.856, 0.271, 15.278], [1.208, 5.234, 15.687], [3.847, 3.536, 15.116], [1.153, 8.442, 15.182], [3.875, 6.737, 15.732], [1.217, 11.53, 15.566], [3.868, 10.043, 15.777], [2.13, 3.564, 17.946], [4.647, 1.887, 17.882], [2.008, 6.871, 17.994], [4.717, 5.018, 17.958], [1.964, 9.993, 17.989], [4.807, 8.384, 17.978], [2.096, 0.137, 17.911], [4.742, 11.822, 17.937], [1.235, 1.869, 20.556], [3.922, 0.233, 20.556], [1.235, 5.14, 20.556], [3.922, 3.504, 20.556], [1.235, 8.412, 20.556], [3.922, 6.776, 20.556], [1.235, 11.684, 20.556], [3.922, 10.048, 20.556], [2.13, 3.504, 23.07], [4.817, 1.869, 23.07], [2.13, 6.776, 23.07], [4.817, 5.14, 23.07], [2.13, 10.048, 23.07], [4.817, 8.412, 23.07], [2.13, 0.233, 23.07], [4.817, 11.684, 23.07]]}, "run_times": ["search of a film's placings with PET-MAD (128 atoms): 87 s on 16 vCPUs (AMD EPYC).", "r²SCAN+rVV10 relaxation of a slab, 5 runs (32 to 128 atoms): 56 to 499 s each on 16 vCPUs (AMD EPYC).", "r²SCAN+rVV10 levels of a slab (128 atoms): 150 s on 16 vCPUs (Intel Xeon)."]}